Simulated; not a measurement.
{"formula": "SrMn2V2O8", "space_group": "I4_1cd", "property": "magnetic ground state among collinear orders", "method": {"name": "r²SCAN+U (U = 1.7 eV on Mn and 1 eV on V)", "program": "dft", "known_error": "On oxides and halides with a U in our tests, it told rightly whether a magnet has a net moment or is an antiferromagnet in 158 of 184, missed measured ordered moments by 0.3 μB on average, and gave an order to 10 of 11 that really have none. Its competing phases and elements may have used one too. Put on one zero, their energies agreed within 0.13 meV per atom in nine of ten, but about one magnetic run in fifty ended in another state."}, "notes": ["The moments are spins alone, and a site's is that within a sphere whose radius is about 0.4 of its atom's shortest bond.", "In our tests on oxides of divalent Mn or Ni, the gap in r²SCAN with a U was mostly too narrow, by up to 1.8 eV."], "caution": "Some of these results are doubtful; see the notes after them.", "values": {"magnetic_order": "antiferromagnetic", "kind_of_order_is_decided_in_this_method": true, "net_moment_μB_per_formula_unit": 0.0, "site_moments_μB": {"Mn": [4.11, -4.11]}, "list_of_orders": [{"order": "the ground state's order (spins opposed in all of the Mn–Mn pairs at 2.99 Å and all at 5.13 Å)", "energy_meV_per_magnetic_atom": -43}, {"order": "spins opposed in all of the Mn–Mn pairs at 2.99 Å and none at 5.13 Å", "energy_meV_per_magnetic_atom": -41}, {"order": "spins opposed in 3/4 of the Mn–Mn pairs at 2.99 Å and 3/4 at 5.13 Å", "energy_meV_per_magnetic_atom": -32}, {"order": "spins opposed in 3/4 of the Mn–Mn pairs at 2.99 Å and half at 5.13 Å", "energy_meV_per_magnetic_atom": -32}, {"order": "parallel spins", "energy_meV_per_magnetic_atom": 0}]}, "structure": {"cell": {"a": 12.437, "c": 8.671}, "sites": [["Sr", "8a", 0, 0, 0], ["Mn", "16b", 0.1675, 0.17, 0.2961], ["V", "16b", 0.0785, 0.264, 0.9284], ["O", "16b", 0.0014, 0.1757, 0.3349], ["O", "16b", 0.0025, 0.3582, 0.5156], ["O", "16b", 0.1537, 0.1865, 0.0548], ["O", "16b", 0.1563, 0.3321, 0.794]], "relaxed_in": "r²SCAN+U (U = 1.7 eV on Mn and 1 eV on V)", "starting_structure": "a calculated one from the Materials Project"}, "ground_state": {"method": "r²SCAN+U", "program": "dft", "energy_above_hull_meV_per_atom": 0}, "notes_on_the_results": {"notes": ["By their coarse meshes of k-points, the list's energies can be several meV off.", "Spins are opposed in all of the Mn–Mn pairs at 2.96 Å. The spins form alternating (001) layers, 2.2 Å apart.", "This is the lowest state found from 31 collinear starts. The list's distances and energies, per Mn, are from rougher runs with fewer k-points, on the structure relaxed from parallel spins. With the two compared states relaxed and with the full k-points, this state lies 46 meV per Mn below parallel spins. The list leaves out further states, from −31 up."]}}